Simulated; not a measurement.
{"property": "binding energies and charge levels of a defect pair", "host": "4H-SiC", "formula": "SiC", "space_group": "P6_3mc", "defect": "Ga on a site of Si next to Mg on a site of Si", "symbol": "Ga_Si–Mg_Si", "method": "The defects' values and the gaps are calculated by DFT, and not measured. The main ones are the hybrid HSE06's, with r²SCAN's beside them where those were obtained. The program is the DFT code, a plane-wave PAW code, at 420 eV, with one mean-value k-point in each supercell. In every functional the cell is held at r²SCAN's lattice, and the host's sites and the distances between them are r²SCAN's. At each charge r²SCAN relaxed many starts in the small cell (sites, bonds made or broken, spins and random moves), and the best of those in the main cell. HSE06 then relaxed the best few at the charges that might be stable, with further starts where a carrier might settle on one atom. In the main cell the lowest states' energies add r²SCAN's change from that k-point to a 2×2×2 mesh. Charged cells have Kumagai and Oba's correction (Phys. Rev. B 89, 195205), by our own code, with the static permittivity. Band edges are the perfect crystal's in the same functional, a hybrid's from a coarse mesh plus r²SCAN's change to a fine one, and they aren't shifted to the measured gap. As a check of the size, r²SCAN's lowest structures were relaxed again in the large cell. There is no spin–orbit coupling, dispersion term or vibrational energy. Each run's spin is collinear and fixed. Open shells with no net spin were tried only on dangling bonds in a covalent crystal, or where some moments had turned over by themselves. Holes on separate anions were mostly tried only with parallel spins, so their net spin is undecided.", "known_error": "Against 60 measured levels of pairs, most of them in Si and none a deep one in an oxide, this method's HSE06 missed by 0.09 eV on average and by at most 0.42, so close levels or spins may be in the wrong order, and 14 of the 60 came out metastable or at or beyond a band's edge. Against 18 measured binding energies HSE06 missed by 0.21 eV on average and by at most 0.74, nearly always binding too strongly. Other functionals' values weren't checked against measurements. Levels in wide-gap oxides and nitrides are probably less sure, since they move with the share of exact exchange. The large cell moved about 95% of r²SCAN's levels and bindings by 0.09 eV or less, though it tends to move a layered host's further. Searching 61 defects again, with three times the random moves, found a lower state in HSE06 for 5 of them, by 0.2 to 0.5 eV, and at 7 of 183 stable charges.", "definitions": "The two parts are nearest neighbours of their kinds of site, and an interstitial lies beside its partner or on an atom beside it. A binding energy is the separate parts' energy less the pair's, so it's positive where they attract. At a fixed charge the parts share it in the cheapest way that their counted states allow, which may leave a hole (h⁺) or an electron (e⁻) to the crystal. At a given Fermi level each has its own stable charge, and electrons come and go at that level. A neutral defect is the lowest of its neutral state and its charged ones with their carriers given to the crystal, at the band's edge or self-trapped. Each charge has the lowest sites, shape and spin that were found for it, so a level may join states on unlike sites. Levels are thermodynamic. Stable charges, structures and unlabelled values are HSE06's. A level at or just beyond an edge is of a localised state, and may lie inside the real gap, above all where HSE06's is too narrow. Another functional's values are for the same charges, from its own valence band, and may lie outside its own gap. They're left out where no such state was obtained in it, or its lowest isn't counted. A state isn't counted if a carrier has over 30% of its weight spread on the far half of the atoms, so shallow, hydrogen-like levels are missing, and such a donor or acceptor shows as charged across the gap. Nor is one in which the host breaks down at an extreme charge, by joining its anions with more holes than the parts bring or by further atoms leaving their sites, though most that have a milder charge's shape do count, as do most pairs with v_O at +2. Such states weren't searched in full. A state's energy is its cell's less the perfect cell's, with its electrons exchanged at the valence band's top and no reservoir for its atoms. Its nearest atoms are in Å from its middle. An atom's moment is the spin in its share of the cell, which can be a neighbour's dangling bond's. A small v is a vacancy.", "notes_with_values_in_HSE06_unless_they_name_another_method": ["Some of these results are doubtful; see the notes after them."], "band_gap_eV": {"HSE06": 3.14, "r2SCAN": 2.6}, "binding_energies": {"at_fixed_charge": [{"reaction": "Ga_Si(-1) + Mg_Si(+1) → Ga_Si–Mg_Si(0)", "binding_eV": {"HSE06": 0.42, "r2SCAN": 0.4, "r2SCAN_in_the_large_cell": 0.4}}, {"reaction": "Ga_Si(-1) + Mg_Si(0) → Ga_Si–Mg_Si(-1)", "binding_eV": {"HSE06": 0.08, "r2SCAN": 0.05, "r2SCAN_in_the_large_cell": 0.09}}, {"reaction": "Ga_Si(-1) + Mg_Si(-1) → Ga_Si–Mg_Si(-2)", "binding_eV": {"HSE06": -0.29, "r2SCAN": -0.33, "r2SCAN_in_the_large_cell": -0.29}}, {"reaction": "Ga_Si(-1) + Mg_Si(-2) → Ga_Si–Mg_Si(-3)", "binding_eV": {"HSE06": -1.01, "r2SCAN": -1.0, "r2SCAN_in_the_large_cell": -0.97}}], "by_fermi_level_in_HSE06": [{"fermi_level": "the valence band's top", "reaction": "Ga_Si(0) + Mg_Si(+1) + e⁻ → Ga_Si–Mg_Si(0)", "binding_eV": {"HSE06": 0.19}}, {"fermi_level": "mid-gap", "reaction": "Ga_Si(-1) + Mg_Si(-2) → Ga_Si–Mg_Si(-2) + e⁻", "binding_eV": {"HSE06": -0.71}}, {"fermi_level": "the conduction band's bottom", "reaction": "Ga_Si(-1) + Mg_Si(-2) → Ga_Si–Mg_Si(-3)", "binding_eV": {"HSE06": -1.01}}], "between_neutral_defects_in_HSE06": {"binding_eV": {"HSE06": 0.51}, "with_their_carriers_in_the_crystal": []}, "further_apart_in_r2SCAN": {"charge": -3, "about": "Some pairings beyond nearest neighbours, on the nearest pair's kinds of site, each relaxed once at its spin, with no search. A negative energy means that it's bound more strongly.", "pairings": [{"sites_apart_Å": 4.36, "energy_above_the_nearest_pair_eV": {"r2SCAN": -0.44}}, {"sites_apart_Å": 4.36, "energy_above_the_nearest_pair_eV": {"r2SCAN": -0.43}}, {"sites_apart_Å": 4.36, "energy_above_the_nearest_pair_eV": {"r2SCAN": -0.38}}]}}, "stable_charges_in_HSE06": [0, -1, -2, -3], "charge_transition_levels": [{"transition": "(0/-1)", "above_valence_band_eV": {"HSE06": 0.66, "r2SCAN": 0.37, "r2SCAN_in_the_large_cell": 0.38}, "below_conduction_band_in_HSE06_eV": 2.48}, {"transition": "(-1/-2)", "above_valence_band_eV": {"HSE06": 1.06, "r2SCAN": 0.81, "r2SCAN_in_the_large_cell": 0.82}, "below_conduction_band_in_HSE06_eV": 2.08}, {"transition": "(-2/-3)", "above_valence_band_eV": {"HSE06": 1.87, "r2SCAN": 1.56, "r2SCAN_in_the_large_cell": 1.52}, "below_conduction_band_in_HSE06_eV": 1.27}], "levels_at_or_just_beyond_an_edge_in_HSE06": [{"transition": "(+1/0)", "above_valence_band_eV": {"HSE06": -0.02, "r2SCAN": -0.17}, "below_conduction_band_in_HSE06_eV": 3.16}], "parts_alone": {"Ga_Si": {"stable_charges_in_HSE06": [0, -1], "charge_transition_levels": [{"transition": "(0/-1)", "above_valence_band_eV": {"HSE06": 0.23, "r2SCAN": 0.11}, "below_conduction_band_in_HSE06_eV": 2.91}]}, "Mg_Si": {"stable_charges_in_HSE06": [1, 0, -1, -2], "charge_transition_levels": [{"transition": "(+1/0)", "above_valence_band_eV": {"HSE06": 0.32, "r2SCAN": 0.02, "r2SCAN_in_the_large_cell": 0.07}, "below_conduction_band_in_HSE06_eV": 2.82}, {"transition": "(0/-1)", "above_valence_band_eV": {"HSE06": 0.69, "r2SCAN": 0.43, "r2SCAN_in_the_large_cell": 0.44}, "below_conduction_band_in_HSE06_eV": 2.45}, {"transition": "(-1/-2)", "above_valence_band_eV": {"HSE06": 1.15, "r2SCAN": 0.88, "r2SCAN_in_the_large_cell": 0.84}, "below_conduction_band_in_HSE06_eV": 1.99}]}}, "states": [{"method": "HSE06, with r²SCAN's change to the finer mesh in its energy", "charge": 3, "stable_for_fermi_levels_eV": null, "net_spin_μB": 0, "structure": "One Ga lies on a 4-fold site of Si, with 4 C at 1.96 to 2.07 Å. One Mg lies on a 4-fold site of Si, with 4 C at 2.15 to 2.18 Å. Those two atoms are 3.05 Å apart.", "energy_eV": {"HSE06": -4425.843}, "of_which_Kumagai_Oba_correction_eV": 1.191}, {"method": "HSE06, with r²SCAN's change to the finer mesh in its energy", "charge": 2, "stable_for_fermi_levels_eV": null, "net_spin_μB": 1, "structure": "One Ga lies on a 4-fold site of Si, with 4 C at 1.94 to 2.06 Å. One Mg lies on a 4-fold site of Si, with 4 C at 2.12 to 2.14 Å. Those two atoms are 3.05 Å apart. Its largest moments, in μB, are 0.48 on C, 0.46 on C, 0.45 on C, 0.31 on C, -0.23 on C and -0.17 on C.", "energy_eV": {"HSE06": -4426.702}, "of_which_Kumagai_Oba_correction_eV": 0.566}, {"method": "HSE06, with r²SCAN's change to the finer mesh in its energy", "charge": 1, "stable_for_fermi_levels_eV": null, "net_spin_μB": 2, "structure": "One Mg lies on a 4-fold site of Si, with 4 C at 2.12 to 2.14 Å. One Ga lies on a 4-fold site of Si, with 4 C at 1.95 to 2.10 Å. Those two atoms are 3.03 Å apart. Its largest moments, in μB, are 0.49 on C, 0.45 on C, 0.44 on C, 0.33 on C, -0.26 on C and 0.15 on Mg.", "energy_eV": {"HSE06": -4427.256}, "of_which_Kumagai_Oba_correction_eV": 0.156}, {"method": "HSE06, with r²SCAN's change to the finer mesh in its energy", "charge": 0, "stable_for_fermi_levels_eV": [0.0, 0.66], "net_spin_μB": 3, "structure": "One Mg lies on a 4-fold site of Si, with 4 C at 2.08 to 2.17 Å. One Ga lies on a 4-fold site of Si, with 4 C at 1.98 to 1.99 Å. Those two atoms are 3.02 Å apart. Its largest moments, in μB, are 0.54 on C, 0.48 on C, 0.47 on C, 0.43 on C and 0.17 on Mg.", "energy_eV": {"HSE06": -4427.275}, "of_which_Kumagai_Oba_correction_eV": 0, "nearest_atoms": ["Mg 0.00 0.89 1.22", "Ga 0.00 -0.89 -1.22", "C 0.00 -1.13 0.75", "C 1.63 -1.82 -1.86", "C -1.64 -1.82 -1.86", "C 0.00 1.01 -1.83", "C -1.75 1.91 0.62", "C 1.75 1.92 0.62", "C 0.00 0.90 3.40"], "next_state_found": {"method": "HSE06, with r²SCAN's change to the finer mesh in its energy", "higher_by_eV": {"HSE06": 0.14}, "net_spin_μB": 1, "structure": "One Mg lies on a 4-fold site of Si, with 4 C at 2.09 to 2.14 Å. One Ga lies on a 4-fold site of Si, with 4 C at 1.99 Å. Those two atoms are 3.04 Å apart. Its largest moments, in μB, are -0.52 on C, 0.51 on C, 0.48 on C and 0.19 on C. With opposed moments it may be a broken-symmetry stand-in, in which case the true spin state and the gaps to other spins may differ."}}, {"method": "HSE06, with r²SCAN's change to the finer mesh in its energy", "charge": -1, "stable_for_fermi_levels_eV": [0.66, 1.06], "net_spin_μB": 2, "structure": "One Mg lies on a 4-fold site of Si, with 4 C at 2.06 to 2.16 Å. One Ga lies on a 4-fold site of Si, with 4 C at 1.98 to 1.99 Å. Those two atoms are 3.07 Å apart. Its largest moments, in μB, are 0.56 on C, 0.54 on C, 0.12 on Mg and 0.11 on C.", "energy_eV": {"HSE06": -4426.618}, "of_which_Kumagai_Oba_correction_eV": 0.146, "nearest_atoms": ["Mg -0.01 0.89 1.25", "Ga 0.01 -0.89 -1.25", "C 0.02 -1.15 0.71", "C 0.01 1.00 -1.87", "C -1.63 -1.83 -1.89", "C 1.65 -1.83 -1.89", "C -1.69 1.87 0.59", "C 0.04 0.87 3.34", "C 1.78 1.90 0.58"], "next_state_found": {"method": "HSE06, with r²SCAN's change to the finer mesh in its energy", "higher_by_eV": {"HSE06": 0.03}, "net_spin_μB": 2, "structure": "One Ga lies on a 4-fold site of Si, with 4 C at 1.97 to 2.02 Å. One Mg lies on a 4-fold site of Si, with 4 C at 2.06 to 2.15 Å. Those two atoms are 3.06 Å apart. Its largest moments, in μB, are 0.56 on C, 0.48 on C, 0.21 on C, 0.11 on Mg and 0.10 on C."}}, {"method": "HSE06, with r²SCAN's change to the finer mesh in its energy", "charge": -2, "stable_for_fermi_levels_eV": [1.06, 1.87], "net_spin_μB": 1, "structure": "One Mg lies on a 4-fold site of Si, with 4 C at 2.06 to 2.18 Å. One Ga lies on a 4-fold site of Si, with 4 C at 1.97 to 2.03 Å. Those two atoms are 3.11 Å apart. Its largest moments, in μB, are 0.57 on C.", "energy_eV": {"HSE06": -4425.558}, "of_which_Kumagai_Oba_correction_eV": 0.616, "nearest_atoms": ["Mg 0.00 -0.89 -1.27", "Ga 0.00 0.89 1.27", "C 0.00 -1.05 0.90", "C -1.64 1.79 0.62", "C 1.64 1.80 0.62", "C 0.00 0.85 3.30", "C -1.72 0.07 -1.91", "C 1.72 0.07 -1.91", "C 0.00 -2.88 -1.89"], "next_state_found": {"method": "HSE06, with r²SCAN's change to the finer mesh in its energy", "higher_by_eV": {"HSE06": 0.03}, "net_spin_μB": 1, "structure": "One Ga lies on a 4-fold site of Si, with 4 C at 1.97 to 2.02 Å. One Mg lies on a 4-fold site of Si, with 4 C at 2.06 to 2.14 Å. Those two atoms are 3.05 Å apart. Its largest moments, in μB, are 0.55 on C and 0.10 on C."}}, {"method": "HSE06, with r²SCAN's change to the finer mesh in its energy", "charge": -3, "stable_for_fermi_levels_eV": [1.87, 3.14], "net_spin_μB": 0, "structure": "One Ga lies on a 4-fold site of Si, with 4 C at 1.94 to 2.02 Å. One Mg lies on a 4-fold site of Si, with 4 C at 2.06 to 2.09 Å. Those two atoms are 3.09 Å apart.", "energy_eV": {"HSE06": -4423.685}, "of_which_Kumagai_Oba_correction_eV": 1.429, "nearest_atoms": ["Ga 0.00 0.88 1.27", "Mg 0.00 -0.88 -1.27", "C 0.00 -1.00 0.79", "C -1.63 1.84 0.59", "C 1.63 1.84 0.59", "C 0.00 0.91 3.29", "C -1.71 0.11 -1.95", "C 0.00 -2.86 -1.96", "C 1.71 0.11 -1.95"], "next_state_found": {"method": "HSE06, with r²SCAN's change to the finer mesh in its energy", "higher_by_eV": {"HSE06": 0.07}, "net_spin_μB": 0, "structure": "One Mg lies on a 4-fold site of Si, with 4 C at 2.05 to 2.10 Å. One Ga lies on a 4-fold site of Si, with 4 C at 1.93 to 2.02 Å. Those two atoms are 3.06 Å apart."}}], "search": {"charges_tried": [-5, -4, -3, -2, -1, 0, 1, 2, 3], "r2SCAN_relaxations_in_the_small_cell": 465, "r2SCAN_relaxations_in_the_main_cell": 43, "HSE06_relaxations": 25}, "host_crystal": {"lattice": "relaxed in r²SCAN", "primitive_cell_Å": ["3.0775 0.0000 0.0000", "-1.5388 2.6652 0.0000", "0.0000 0.0000 10.0765"], "atoms_Å": ["Si 0.0000 0.0000 10.0762", "Si 0.0000 0.0000 5.0380", "Si 0.0000 1.7768 2.5194", "Si 1.5388 0.8884 7.5577", "C 0.0000 0.0000 1.8885", "C 0.0000 0.0000 6.9268", "C 0.0000 1.7768 4.4143", "C 1.5388 0.8884 9.4526"], "static_permittivity_in_r2SCAN_xx_yy_zz": [9.7, 9.7, 10.4], "supercells": {"small": {"atoms": 96, "nearest_image_Å": 10.7}, "main": {"atoms": 160, "nearest_image_Å": 12.3, "matrix": [[0, 4, 0], [2, -1, -1], [-5, -2, 0]], "k_point": [0.188, 0.145, 0.25]}, "large": {"atoms": 320, "nearest_image_Å": 15.9}}}, "notes_on_the_results": {"notes_with_values_in_HSE06_unless_they_name_another_method": ["Ga_Si–Mg_Si(+1) has another spin within 0.1 eV, so its spin is undecided.", "Ga_Si–Mg_Si(-1) has another spin within 0.1 eV, so its spin is undecided."]}, "run_times": ["search of many r²SCAN relaxations, four at a time, in the small cell, 13 runs (96 atoms): 537 to 1,517 s each on 16 vCPUs (AMD EPYC).", "r²SCAN relaxation, in the main cell, 47 runs: 26 to 203 s each on 8 vCPUs (AMD EPYC, Intel Xeon).", "HSE06 band edges, in the primitive cell (8 atoms): 8 s on 32 vCPUs (AMD EPYC).", "r²SCAN band edges, in the primitive cell, 2 runs (8 atoms): 6 to 10 s each on 32 vCPUs (AMD EPYC).", "HSE06 relaxation, in the main cell, 26 runs: 5 to 14 s each on one H100.", "r²SCAN single point, in the main cell on 2×2×2 k-points, 44 runs: 29 to 205 s each on 16 vCPUs (AMD EPYC, Intel Xeon).", "r²SCAN single point, in the main cell, 20 runs: 20 to 74 s each on 8 vCPUs (AMD EPYC, Intel Xeon).", "r²SCAN relaxation, in the large cell: 31 s on 32 vCPUs (AMD EPYC).", "r²SCAN relaxation, in the large cell, 5 runs: 5 to 7 s each on one H100."]}